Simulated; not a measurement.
{"formula": "Ti5RhSb2", "space_group": "I4/mcm", "property": "surface energy and work function", "of": {"face": "(1 0 1)", "termination": "Ti, with Sb at 0.42 Å beneath it as cut"}, "method": {"name": "r²SCAN on a slab", "program": "dft", "known_error": "In our r²SCAN tests on four faces of Fe and Ni, work functions were 0.25 to 1.0 eV too low, and Fe's mean surface energy matched measurement; other magnets' are untested."}, "notes": ["The slab was started in the crystal's magnetic order, and no other was tried at the face.", "The surface stress is rough: in our test on one face of a metal, it went from 0.8 to 1.9 N/m with the mesh and the thickness.", "The moments are sizes, for each element's outermost atoms, however deep those lie. Each is within a sphere whose radius is about 0.4 of its atom's shortest bond, so a change in that bond at the face changes the value by that alone.", "The cut breaks 24.6 Ti–Ti (2.62 to 3.38 Å), 19.6 Ti–Sb (2.74 to 3.08 Å), 6.5 Ti–Rh (2.67 Å) and 1.6 Rh–Rh (2.62 Å) bonds per nm², for the two new faces together.", "The slab is bare and stoichiometric. A learned potential (PET-OMat) chose its cut and starting positions, from which r²SCAN relaxed it. A reconstruction may have been missed, and no other thickness was tried.", "The values leave out spin–orbit coupling."], "caution": "The crystal's structure or ground state is in some doubt; see the notes after the results.", "values": {"surface_energy_J_per_m2": 1.55, "work_function_eV": 3.91, "tensile_surface_stress_averaged_over_directions_N_per_m": 1.1, "outer_atoms_move_out_from_slab_middle_A": {"Ti": -0.39}, "moment_within_spheres_of_topmost_atoms_μB": {"Ti": 0.48}, "their_moment_within_spheres_in_the_crystal_μB": {"Ti": 0.48}}, "structure": {"cell": {"a": 10.449, "c": 5.241}, "sites": [["Ti", "4b", 0, 0.5, 0.25], ["Ti", "16k", 0.0731, 0.2104, 0], ["Rh", "4a", 0, 0, 0.25], ["Sb", "8h", 0.1632, 0.6632, 0]], "relaxed_in": "r²SCAN", "starting_structure": "a calculated one from the Materials Project", "slab": {"atoms": 96, "thickness_A": 14.1, "surface_cell": {"a": 10.45, "b": 11.69, "gamma": 90.0}}}, "ground_state": {"method": "r²SCAN", "program": "dft", "energy_above_hull_meV_per_atom": 49, "magnetic_order": "antiferromagnetic"}, "notes_on_the_results": {"notes": ["Another cut of this face gives 1.58 J/m².", "The remaining notes are on the crystal's structure and ground state.", "DFT often gives a metal weak moments that the real one lacks, so this one's may not be real."]}, "run_times": {"this_property": ["The learned potential PET-OMat, first guess at the structure, which DFT may not use (32 atoms): 9 s on 4 vCPUs (AMD EPYC).", "The learned potential PET-OMat, screening and relaxations of candidate slabs, 3 runs (at most 96 atoms): from 95 s (1 face) to 2.8 min (7 faces) on 16 vCPUs (AMD EPYC), summing to 6.1 min.", "r²SCAN relaxation in a fixed cell, 4 runs (spin-polarised, cell with vacuum): from 2.4 min (32 atoms, 28 k-points, 6 steps) to 19 min (96 atoms, 16 k-points, 8 steps) on 16 vCPUs (AMD EPYC), summing to 33 min.", "r²SCAN relaxation in a fixed cell (96 atoms, 16 k-points, spin-polarised, cell with vacuum, 8 steps): 15 min on 32 vCPUs (AMD EPYC).", "r²SCAN single point, 8 runs (spin-polarised): from 2.2 min (32 atoms, 66 k-points, cell with vacuum) to 17 min (96 atoms, 30 k-points, cell with vacuum) on 16 vCPUs (AMD EPYC), summing to 58 min.", "Together these used 34 vCPU-hours.", "These runs were for 5 cuts of its faces together."]}}